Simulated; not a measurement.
{"formula": "LiLa2InS5", "space_group": "Cmc2_1", "property": "orbital make-up of the electronic states", "method": {"name": "r²SCAN, with Löwdin's projections of the states", "program": "our DFT code", "known_error": "In our tests on 61 crystals, our DFT code and VASP agreed within 0.05 eV on a centre and 1 point on a share nine times in ten, but another choice of orbitals often changes a share by 10 to 60% of itself, and typically moves a centre by 0.1 eV, or by 0.3 for an early metal's d and 0.7 for a metal's p."}, "notes": ["Our DFT code projects the states on free atoms' orbitals, made orthogonal by Löwdin's method, and our own script averages over energy, so counts and shares are approximate.", "A shell's centre is the mean energy of the middle 80% of its filled states, over all its element's atoms, and its marks are the means around their 10% and 90% points. Its count includes its share of the bonds, so a formally empty shell has one too.", "Energies are from the valence-band top, and states are counted down to −12 eV, or −17 for La 5d, In 5s, In 5p and S 3p. A shell may have gaps between its marks, so its centre is a mean and needn't be a level. Weight in a distant band can pull a mark far out, and the centre too.", "The shares of the highest filled and the lowest empty state are means over any states that are degenerate with them. Those within 0.3 eV can differ, since a flatter band nearby can outweigh that state.", "The rest of the states lies in shells that aren't named, such as most elements' outer s, or in no orbital, as between the atoms. Most metals' empty p shells aren't projected on, so their neighbours' counts and shares take in part of that weight.", "The d shell of La is wide enough to take in part of the neighbours' states, so its weight in the filled states can be too high.", "The f shell of La is empty in the free atom, so its count is mixed in from other states, and its weight in the filled states depends much on the projection.", "r²SCAN puts the empty f levels of La too low, so their share of the lowest empty states can be too high.", "These states are calculated without spin–orbit coupling, which would split In 5p.", "The remaining notes are on the crystal's structure and ground state.", "The gap in r²SCAN is typically 20 to 30% too narrow, by our tests."], "values": {"filled_shells": {"La 5d": {"electrons_per_atom": 1.7, "centre_eV": null, "lower_mark_eV": null, "upper_mark_eV": -1.1}, "La 4f": {"electrons_per_atom": 0.2, "centre_eV": -1.44, "lower_mark_eV": -4.7, "upper_mark_eV": -0.5}, "In 5s": {"electrons_per_atom": 0.9, "centre_eV": -6.45, "lower_mark_eV": -12.6, "upper_mark_eV": -3.6}, "In 5p": {"electrons_per_atom": 1.6, "centre_eV": null, "lower_mark_eV": null, "upper_mark_eV": -1.7}, "S 3p": {"electrons_per_atom": 4.8, "centre_eV": -1.94, "lower_mark_eV": -4.0, "upper_mark_eV": -0.6}}, "shares_within_0.3_eV_of_the_valence_band_top_percent": {"S 3p": 91, "La 5d": 3, "La 4f": 2, "In 5p": 1, "the rest": 3}, "shares_within_0.3_eV_of_the_conduction_band_bottom_percent": {"La 5d": 62, "La 4f": 11, "S 3p": 10, "In 5s": 9, "In 5p": 1, "the rest": 8}, "shares_of_the_highest_filled_state_percent": {"S 3p": 96, "La 5d": 1, "La 4f": 1, "the rest": 2}, "shares_of_the_lowest_empty_state_percent": {"La 5d": 70, "S 3p": 11, "La 4f": 7, "In 5s": 5, "the rest": 7}}, "structure": {"cell": {"a": 4.061, "b": 17.228, "c": 11.473}, "sites": [["Li", "4a", 0, 0.2258, 0], ["La", "4a", 0, 0.122, 0.2906], ["La", "4a", 0, 0.1267, 0.6699], ["In", "4a", 0, 0.4164, 0.4634], ["S", "4a", 0, 0.0333, 0.0568], ["S", "4a", 0, 0.3009, 0.3306], ["S", "4a", 0, 0.3037, 0.6399], ["S", "4a", 0, 0.3605, 0.9851], ["S", "4a", 0, 0.4908, 0.2711]], "relaxed_in": "r²SCAN", "starting_structure": "a calculated one from the Alexandria database"}, "ground_state": {"method": "r²SCAN", "program": "our DFT code", "energy_above_hull_meV_per_atom": 31, "magnetic_order": "none"}, "notes_on_the_results": {"notes": ["Part of La 5d lies far down, among the s bands, which pull its lower mark down to −11.5 eV, and can pull its centre too, which comes out at −3.27 eV, so neither is given as a value.", "Part of In 5p lies far down, among the s bands, which pull its lower mark down to −12.7 eV, and can pull its centre too, which comes out at −5.95 eV, so neither is given as a value."]}, "run_times": {"this_property": ["Our DFT code, r²SCAN single point with density of states (18 atoms, 147 k-points, 980-point k-mesh for the density of states): 3.0 min on 16 vCPUs (Intel Xeon)."]}}